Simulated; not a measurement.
{"formula": "HfTiCBr2", "space_group": "P3m1", "property": "band gap", "method": {"name": "HSE06, without phonons or spin–orbit coupling, but for the values that name the coupling", "program": "dft", "known_error": "In our tests HSE06 closed several narrow gaps, of up to 0.3 eV, and an optical one of 0.75 eV. A zero can also be false where the real crystal has a lower symmetry."}, "notes": ["The calculation keeps the crystal's symmetry, so it could miss a gap that needs orbitals or charges to order, or atoms to pair."], "values": {"band_gap_eV": 0.0, "band_gap_with_spin_orbit_eV": 0.0}, "structure": {"cell": {"a": 3.387, "c": 9.215}, "sites": [["Hf", "1a", 0, 0, 0], ["Ti", "1b", "1/3", "2/3", 0.2393], ["C", "1c", "2/3", "1/3", 0.1243], ["Br", "1a", 0, 0, 0.4339], ["Br", "1b", "1/3", "2/3", 0.7889]], "relaxed_in": "r²SCAN+rVV10", "starting_structure": "a calculated one from the Open Quantum Materials Database"}, "ground_state": {"method": "r²SCAN+rVV10", "program": "dft", "energy_above_hull_meV_per_atom": 6, "band_gap_eV": 0.0, "band_gap_with_spin_orbit_eV": 0.0, "magnetic_order": "none"}, "notes_on_the_results": {"notes": ["The valence and conduction bands overlap, by at least 0.69 eV.", "When HSE06 is made self-consistent with spin–orbit coupling, any gap is still under 0.05 eV."]}, "run_times": {"this_property": ["HSE06 single point with band energies (5 atoms, 192 k-points, bands at 8 k-points): 21 s on 16 vCPUs (Intel Xeon).", "HSE06 single point (5 atoms, 192 k-points): 13 s on 16 vCPUs (Intel Xeon).", "HSE06+SOC single point with band energies (5 atoms, 192 k-points, bands at 2 k-points): 4.7 min on 16 vCPUs (Intel Xeon).", "Together these used 84 vCPU-minutes."]}}